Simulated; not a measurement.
{"formula": "La4Sb2O", "space_group": "I4/mmm", "property": "Mössbauer parameters", "of": {"nucleus": "121Sb"}, "method": {"name": "r²SCAN+rVV10", "program": "dft", "known_error": "In our tests its isomer shifts missed 16 measured ones by 0.5 mm/s on average, and its quadrupole couplings missed 83 measured ones of various elements, three of them Sb's, by 10% in the median."}, "notes": ["The parameters are for atoms at rest. Velocities are for the γ ray of 37.13 keV. The coupling is eQVzz, for the ground level's tabulated quadrupole moment Q of −543 mb (Stone, IAEA, INDC(NDS)-0833, 2021).", "The isomer shift is against InSb, from the density at the nucleus by a straight line that is fitted to the measured shifts of 16 sites. In our tests that line put InSb itself at +0.47 mm/s, and not at zero. How well it ranks similar crystals hasn't been tested.", "Spin–orbit coupling is left out, which can move the gradients at and beside Sb. In our tests it moved some heavy elements' by next to nothing, and Bi's in Bi₂Se₃ by over half."], "values": {"sites": {"Sb": {"isomer_shift_mm_per_s": 1.52, "quadrupole_coupling_mm_per_s": 1.59, "Vzz_1e21_V_per_m2": -3.62, "asymmetry": 0, "Vzz_axis": "along c (towards a neighbouring La)"}}}, "structure": {"cell": {"a": 4.773, "c": 17.682}, "sites": [["La", "4c", 0, 0.5, 0], ["La", "4e", 0, 0, 0.1757], ["Sb", "4e", 0, 0, 0.3612], ["O", "2a", 0, 0, 0]], "relaxed_in": "r²SCAN+rVV10", "starting_structure": "a calculated one from the Alexandria database"}, "ground_state": {"method": "r²SCAN+rVV10", "program": "dft", "energy_above_hull_meV_per_atom": 78, "magnetic_order": "none"}, "notes_on_the_results": {"notes": ["By Löwdin's projections, Sb's valence shell holds 1.51 s and 3.80 p electrons, of which the p orbital along the axis of Vzz holds 1.27 electrons, and the two across it 1.27 each on average. These counts move charge from anions to cations, so they compare only between sites with like neighbours, and to about 0.03 electron. In our tests an imbalance of under 0.2 electron followed the gradient poorly. In a few test crystals an s electron was worth about −19 mm/s of shift, and a p electron +1."]}, "run_times": {"this_property": ["r²SCAN+rVV10 single point with electric field gradients, 2 runs (7 atoms): 11 s (1,125 k-points) and 12 s (1,944 k-points) on 16 vCPUs (AMD EPYC).", "r²SCAN+rVV10 single point (7 atoms, 512 k-points): 25 s on 4 vCPUs (AMD EPYC).", "Together these used 7.8 vCPU-minutes."]}}